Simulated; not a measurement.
{"formula": "C24H38N6O4P2PdS4", "space_group": "P-1", "property": "band gap", "method": {"name": "HSE06, without phonons or spin–orbit coupling, but for the values that name the coupling", "program": "dft", "known_error": ""}, "notes": ["If this gap lies between the filled and the empty d levels of Pd, excitations within that shell can absorb light far below it.", "Coordinates of k are in the reciprocal axes of the conventional cell."], "caution": "The crystal's structure or ground state is in some doubt; see the notes after the results.", "values": {"band_gap_eV": 3.25, "gap_type": "direct", "valence_top_at": "zone-boundary point k = (0, 0, 0.5)", "conduction_bottom_at": "zone-boundary point k = (0, 0, 0.5)", "least_direct_gap_eV": 3.25, "band_gap_with_spin_orbit_eV": 3.24}, "structure": {"cell": {"a": 8.084, "b": 10.255, "c": 10.874, "alpha": 109.97, "beta": 93.15, "gamma": 106.82}, "sites": [["N", "2i", 0.1458, 0.3583, 0.4246], ["N", "2i", 0.2034, 0.5413, 0.6289], ["N", "2i", 0.2288, 0.151, 0.3447], ["H", "2i", 0.0585, 0.6631, 0.3317], ["H", "2i", 0.1005, 0.5365, 0.1904], ["H", "2i", 0.0548, 0.4047, 0.4083], ["H", "2i", 0.132, 0.7204, 0.0781], ["H", "2i", 0.18, 0.3015, 0.9578], ["H", "2i", 0.1681, 0.8385, 0.5862], ["H", "2i", 0.1617, 0.4688, 0.9549], ["H", "2i", 0.2663, 0.7081, 0.2821], ["H", "2i", 0.2112, 0.3463, 0.8144], ["H", "2i", 0.224, 0.0813, 0.7849], ["H", "2i", 0.2595, 0.7115, 0.8094], ["H", "2i", 0.3235, 0.9274, 0.5072], ["H", "2i", 0.3455, 0.7752, 0.5418], ["H", "2i", 0.3755, 0.5257, 0.2624], ["H", "2i", 0.4062, 0.9224, 0.7831], ["H", "2i", 0.3684, 0.1693, 0.6991], ["H", "2i", 0.4352, 0.312, 0.518], ["H", "2i", 0.4432, 0.1883, 0.8635], ["H", "2i", 0.4631, 0.3182, 0.1139], ["Pd", "1a", 0, 0, 0], ["C", "2i", 0.0575, 0.7205, 0.1594], ["C", "2i", 0.126, 0.6534, 0.2464], ["C", "2i", 0.1454, 0.2345, 0.3228], ["C", "2i", 0.1361, 0.3528, 0.8953], ["C", "2i", 0.2529, 0.4323, 0.5489], ["C", "2i", 0.3067, 0.8732, 0.5784], ["C", "2i", 0.3048, 0.6255, 0.7471], ["C", "2i", 0.3595, 0.1128, 0.7688], ["C", "2i", 0.4024, 0.4022, 0.5853], ["C", "2i", 0.4123, 0.9776, 0.7126], ["C", "2i", 0.4578, 0.6073, 0.7908], ["C", "2i", 0.4942, 0.5074, 0.2923], ["P", "2i", 0.2471, 1.0033, 0.2406], ["O", "2i", 0.0823, 0.8751, 0.2401], ["O", "2i", 0.4035, 0.9723, 0.3041], ["S", "2i", 0.0225, 0.2124, 0.1763], ["S", "2i", 0.2826, 0.997, 0.0577]], "relaxed_in": "r²SCAN+rVV10", "starting_structure": "a measured one from the Crystallography Open Database"}, "ground_state": {"method": "r²SCAN+rVV10", "program": "dft", "energy_above_hull_meV_per_atom": 162, "band_gap_eV": 2.33, "magnetic_order": "none"}, "notes_on_the_results": {"notes": ["The gap with spin–orbit coupling is HSE06's, less the 0.01 eV that the coupling takes from the gap in r²SCAN on this structure.", "The remaining notes are on the crystal's structure and ground state.", "Its cell's c ends 7% shorter than in the measured structure from which it began. The calculation leaves out thermal and zero-point expansion."]}, "run_times": {"this_property": ["HSE06 single point with band energies (79 atoms, 12 k-points, bands at 6 k-points): 69 s on 32 vCPUs (Intel Xeon).", "r²SCAN single point, 2 runs (79 atoms): 17 s (12 k-points) and 67 s (60 k-points) on 16 vCPUs (Intel Xeon).", "r²SCAN single point with band energies, 2 runs (79 atoms, 12 k-points): 53 s (bands at 38 k-points) and 71 s (bands at 70 k-points) on 16 vCPUs (Intel Xeon).", "r²SCAN+SOC single point with band energies (79 atoms, 12 k-points, with a search for the band edges over many further k-points): 55 s on 16 vCPUs (Intel Xeon).", "Together these used 1.8 vCPU-hours.", "Of these, the runs added for a study of the band edges with spin–orbit coupling (methods run: r²SCAN, r²SCAN+SOC) used 70 vCPU-minutes.", "A calculation may also rest on runs that weren't added for it."]}}